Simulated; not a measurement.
{"formula": "CaNi2AsP", "space_group": "I4mm", "property": "band gap", "method": {"name": "HSE06, without phonons or spin–orbit coupling", "program": "dft", "known_error": "In our tests HSE06 closed several narrow gaps, of up to 0.3 eV, and an optical one of 0.75 eV. A zero can also be false where the real crystal has a lower symmetry."}, "structure": {"cell": {"a": 3.961, "c": 9.684}, "sites": [["Ca", "2a", 0, 0, 0], ["Ni", "4b", 0, 0.5, 0.2418], ["As", "2a", 0, 0, 0.3746], ["P", "2a", 0, 0, 0.6323]], "relaxed_in": "r²SCAN", "starting_structure": "a calculated one from the Open Quantum Materials Database"}, "values": {"band_gap_eV": 0.0}, "ground_state": {"method": "r²SCAN", "program": "dft", "energy_above_hull_meV_per_atom": 29, "band_gap_eV": 0.0, "magnetic_order": "none"}, "run_times": {"this_property": ["HSE06 single point with band energies (5 atoms, 243 k-points, bands at 9 k-points): 21 s on 16 vCPUs (AMD EPYC)."]}}